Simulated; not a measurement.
{"series": "Exchange of hydroxide, oxide or water for C₆H₆O₂, to give W(VI) with 1 × catecholate, at a net charge of q", "what_changes": "the net charge q, by protons", "about": "These values are gathered from the members' own records, and the series may have further members that aren't given here. A pair of members is compared in the methods that have both. The methods disagree on it if two put it in opposite orders, each by more than any stated margin, and it's otherwise too close to tell if one is within that margin. Signs are counted likewise. A percentage is null where the mean size is within the margin. Agreement between methods doesn't show that they're right.", "quantities": [{"quantity": "log₁₀ K of exchange, with 12 outer waters", "methods_and_checks": ["Single points in def2-TZVPD and SMD water, with any CCSD(T) in a local approximation (DLPNO) and near its basis limit, on B3LYP-D4's structures and vibrations of the lowest forms that a learned potential proposed, at 25 °C. Any CCSD(T) has ωB97M-V's outer waters. All methods share their arrangements, which scatter by about 6 kJ/mol a solute, so small differences between members may be chance. We found too few measured constants of this sort to check it. As a rough guide, this is the check of our binding constants. Against 553 binding constants that were measured, or follow from measured constants, ωB97M-V's values with 12 outer waters were 2.5 powers of ten off on average (50% of their mean size), with a mean error of +1.8.", "The local approximation can err more for a metal's oxo ions than for other species. On seven such reactions it was within 0.04 eV of canonical CCSD(T) for four, and off by 1.0, 2.2 and 2.3 powers of ten for the rest, the last being for HMnO₄'s pKa with no outer waters, which it puts at −2.0 against the canonical −4.3 (about 50% off)."], "members": [{"member": "q = 0", "note": "[WO₂(OH)₂(H₂O)₂] + C₆H₆O₂ ⇌ [WO(C₆H₄O₂)(OH)₂(H₂O)] + 2 H₂O.", "ωB97M-V": 3.6, "PBE0-D3(BJ)": 6.0, "r²SCAN-D4": 4.9}, {"member": "q = −1", "note": "[WO₃(OH)]⁻ + C₆H₆O₂ ⇌ [WO₂(C₆H₄O₂)(OH)(H₂O)]⁻.", "ωB97M-V": 7.3, "PBE0-D3(BJ)": 4.9, "r²SCAN-D4": 7.6, "CCSD(T)": 6.7}, {"member": "q = −2", "note": "[WO₄]²⁻ + C₆H₆O₂ ⇌ [WO₃(C₆H₄O₂)(H₂O)]²⁻.", "ωB97M-V": 4.4, "PBE0-D3(BJ)": 2.9, "r²SCAN-D4": 4.8, "CCSD(T)": 5.2}]}, {"quantity": "log₁₀ K of exchange, with no outer waters", "methods_and_checks": ["Single points in def2-TZVPD and SMD water, with any CCSD(T) in a local approximation (DLPNO) and near its basis limit, on B3LYP-D4's structures and vibrations of the lowest forms that a learned potential proposed, at 25 °C. Each species' form was chosen by ωB97M-V, allowing for outer waters, and so needn't be its lowest without them, or in another method. We found too few measured constants of this sort to check it. As a rough guide, this is the check of our binding constants. Against 553 binding constants that were measured, or follow from measured constants, ωB97M-V's values with no outer waters were 9.3 powers of ten off on average (185% of their mean size), with a mean error of +9.3.", "The local approximation can err more for a metal's oxo ions than for other species. On seven such reactions it was within 0.04 eV of canonical CCSD(T) for four, and off by 1.0, 2.2 and 2.3 powers of ten for the rest, the last being for HMnO₄'s pKa with no outer waters, which it puts at −2.0 against the canonical −4.3 (about 50% off)."], "members": [{"member": "q = 0", "note": "[WO₂(OH)₂(H₂O)₂] + C₆H₆O₂ ⇌ [WO(C₆H₄O₂)(OH)₂(H₂O)] + 2 H₂O.", "ωB97M-V": 3.3, "PBE0-D3(BJ)": 4.3, "r²SCAN-D4": 4.6, "LC-ωPBE-D3(BJ)": 4.2}, {"member": "q = −1", "note": "[WO₃(OH)]⁻ + C₆H₆O₂ ⇌ [WO₂(C₆H₄O₂)(OH)(H₂O)]⁻.", "ωB97M-V": 4.0, "PBE0-D3(BJ)": 3.0, "r²SCAN-D4": 5.1, "LC-ωPBE-D3(BJ)": 3.9, "CCSD(T)": 3.4}, {"member": "q = −2", "note": "[WO₄]²⁻ + C₆H₆O₂ ⇌ [WO₃(C₆H₄O₂)(H₂O)]²⁻.", "ωB97M-V": 2.1, "PBE0-D3(BJ)": 1.3, "r²SCAN-D4": 3.6, "LC-ωPBE-D3(BJ)": 1.7, "CCSD(T)": 2.9}]}, {"quantity": "the product's shortest bond from the centre to that ligand, in Å", "methods_and_checks": ["B3LYP-D4 in C-PCM water, with no outer waters. Each species' form was chosen by ωB97M-V, allowing for outer waters, and so needn't be its lowest without them, or in another method."], "members": [{"member": "q = 0", "note": "In [WO(C₆H₄O₂)(OH)₂(H₂O)].", "B3LYP-D4": 1.987}, {"member": "q = −1", "note": "In [WO₂(C₆H₄O₂)(OH)(H₂O)]⁻.", "B3LYP-D4": 2.0}, {"member": "q = −2", "note": "In [WO₃(C₆H₄O₂)(H₂O)]²⁻.", "B3LYP-D4": 2.116}]}]}